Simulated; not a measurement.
{"title": "A matched pair for the selective deposition of HfO₂: Hf(NO₃)₄, with SiMe₃(NMe₂) as the inhibitor, on W(110) and on SiO₂", "precursor": "Hf(NO₃)₄ [tetrakis(nitrato)hafnium]", "inhibitor": "SiMe₃(NMe₂) [(dimethylamino)trimethylsilane]", "co-reactant": "H₂O [water]", "series": ["Selective deposition: each precursor, after SiMe₃(NMe₂) [(dimethylamino)trimethylsilane], on two surfaces. The first is bare W(110), and the second is amorphous SiO₂ with 4.1 OH per nm²", "Selective deposition: Hf(NO₃)₄ [tetrakis(nitrato)hafnium], after each inhibitor, on two surfaces. The first is bare W(110), and the second is amorphous SiO₂ with 4.1 OH per nm²"], "method": "Plane-wave PAW DFT, on periodic slabs. Learned potentials quenched any glass and proposed the poses and paths, and r²SCAN+rVV10 refined the lowest, so it gives the structures, bond lengths and charges. The other functionals' energies are single points on those structures, with hybrids only where the slab has a gap. A lower pose or path may exist, and only a few sorts of first reaction were searched. On a layer those were up to three sorts at what is left of the surface, and one attack on the inhibitor.", "known_errors": "Such calculations failed our test of whether they predict a measured selectivity. A kinetic rule, which we fixed beforehand, turned their energies into a call of growth on one surface, on the other, or with no selectivity. It was right for 22 of 50 published cases (44%), where always saying “no selectivity” is right for 25. Of the 25 selective cases it got 6 and had 3 backwards, and it called 9 of the other 25 selective. Where all the functionals agreed it was right for 19 of 38. On 24 further cases it got 11, as does that same guess. This tests the slabs, the energies and that rule together, and says nothing of any one energy's accuracy. The simpler comparisons of rates that are given here weren't tested themselves, and neither they nor the methods' agreement should be read as a forecast of whether or where a film grows. Each surface is one small, ideal patch, which is taken to stay as it is. A rate is that of the most reactive site that was found, however scarce, so a face with few such sites can seem as reactive as one with many. Steps, grain boundaries, dirt, later reactions, the precursor's decomposition in the gas and the growth of nuclei are left out, so a ratio of first steps' rates isn't a film's selectivity. This method's transition states missed our check against measurements: r²SCAN+rVV10 put 18 of 19, mostly of small molecules on silicon and metals, lower against the gas than experiments do, and was off by 0.38 eV on average (76% of their mean size, or 3.7 decades in a rate at 250 °C), and rev-vdW-DF2 by 0.30 eV (59%). A second check judged r²SCAN+rVV10's mean errors by pass marks that we fixed beforehand. Its measurements are mostly of small molecules, and its desorptions mostly of weakly bound ones, near 200 K. The 55 free-energy barriers to desorption from metals were 22% off, mostly too high, which passes, but is no better than guessing one value for all (rev-vdW-DF2 was 30% off, mostly too low, and misses). Without Au and Ag r²SCAN+rVV10's error is 32%, which would miss. The 31 on bare oxides and graphite were 18% off, which passes (rev-vdW-DF2 was 29% off, and misses). The 20 prefactors of desorption were 1.5 decades off, mostly too high, which only just passes, but is no better than guessing one value for all. The 16 free-energy barriers to a first reaction on metals were 26% off, mostly too low, which misses (rev-vdW-DF2 was 26% off, mostly too low, and misses). The 14 free-energy barriers to a layer's decomposition on metals were 51% off, mostly too high, which misses, and is no better than guessing one value for all (rev-vdW-DF2 was 50% off, and misses). The worst was four times too high, in a perfect layer that left its fragments no free site, and 3 more layers gave no value. The 10 chances that a precursor reacts at a collision were 4.2 decades off, too high in 8, which misses, and is no better than guessing one value for all (rev-vdW-DF2 was 4.0 decades off, too high in 8, and misses). About half of those references are our estimates from the dose that saturates a face, whereas the calculation is for its best site. The 12 chances that H₂ or CH₄ reacts at a collision with a metal were 1.6 decades off, too high in 12, which passes (rev-vdW-DF2 was 1.0 decades off, too high in 10, and passes). The 43 full layers' densities were 27% off, which misses. On metals the outcome was right for 42 of 43 molecules that react on heating, and 18 of 27 that leave whole, which misses. Another 5 of its slowest cases hadn't ended. No rate was checked for a precursor of Mo, Ru or Hf, on a native oxide, or for any precursor on a layer. The SiO₂ slab isn't in its lowest form. The values here count from the slab as it was prepared, unless they say otherwise.", "definitions": "Energies are electronic ones, in eV, with no zero-point term. A binding energy, a top and a reaction energy count from the surface and the molecule apart, and are negative where they lie lower. A reaction's top is its highest saddle, or what stands in for one, and its products may lie higher still. Its barrier is that top above the whole molecule's bound state, as it's given. No barrier was searched between that state and the gas or a path's start, so the desorption barrier is taken as the binding's size. A reaction's values are those of the site where its path was followed, and its product may lie lower at another. A table of the fastest reaction's rates takes each method's own fastest at each temperature. But on a layer each reaction's way in from the gas was followed too, and gives the top where it's the harder step. A layer's loss counts from the intact layer, with any co-reactant apart. It's that of one of the better-held molecules, so a weaker one may go sooner, and the last ones later. A method that has no value for it is given r²SCAN+rVV10's in the fates. Those and the uptakes are a freshly dosed layer's, before any co-reactant. A star marks what is bound to the surface, and ·H a molecule or ligand that has taken up a hydrogen.", "rates": {"about": "Rates are by transition-state theory, from each named method's energies on r²SCAN+rVV10's structures, with a value for each temperature. The spread is the range of the methods' logarithms. rev-vdW-DF2 and optB88-vdW are close kin, so their agreement shows little. Gases are ideal, with their translation, rigid rotation, symmetry number and spin. Calculated vibrations are r²SCAN+rVV10's harmonic ones, of the whole molecule and of the surface's light atoms that it engages. A small imaginary one counts as real, and any under 50 cm⁻¹ is raised to that. Estimated vibrations come from a rule of ours, which turns a gas's rigid motions into soft vibrations and is fitted to calculated ones, so their prefactors are only typical ones. On 919 calculated states, most of them outside that fit, it misses the free energy's thermal part by 12% on average (about 13-fold in a rate at 280 °C), and by far more with bulky ligands, so it's shifted to match a like calculated state where there is one. For a bulky precursor that is bonded or reacting on an insulator's layer, that shift instead comes from fits of ours to how tightly its structure is held, made on about 4,000 calculated states. With each face left out in turn, they miss those states' thermal part by 5% on average (about threefold in a rate at 250 °C). They're less sure in the most crowded states, and at a top that is no saddle. On a conductor's layer the same fits are used, and are less sure, since they were made on insulators. They're corrected there by half of their mean miss on the clean face, for that precursor or else for others. Every site is taken to cover 0.2 nm², to match the calculated one, to ignore its neighbours and to trap each molecule that strikes it while it's empty. Desorption follows from that by detailed balance. “At once” marks a constant over kT/h, about 10¹³ s⁻¹, where this theory fails and no spread is given. A reaction's rate is how fast an unreacted site is converted for good, if that were its only reaction. A product can fall back until its by-product leaves, or until a further step uses it up, which is assumed to take a second. Only the time that a site spends unreacted is counted, so a rate can exceed that step's. A reaction with no barrier, whose product lies below the bound molecule, is taken straight from the gas, with no wait as that molecule, so its rate is an upper limit. A layer's group that leaves as a molecule counts as lost only once it's in the gas. An H atom that splits off an arriving molecule on a metal is assumed not to return. The rate includes the wait for a molecule, so it can't exceed the collisions, and methods that all reach that limit may still differ on the barrier. Tunnelling, other conformers and a weakly bound molecule's free gliding are left out, so the spread isn't the whole error. These are single steps on an ideal face, and not rates of growth.", "celsius": [150, 250, 350], "pressures_Pa": {"precursor": 10, "inhibitor": 100, "co-reactant": 100}}, "surfaces": {"W(110)": {"is": "bare W(110)", "work_function_eV": {"r²SCAN+rVV10": 4.99}}, "SiO₂": {"is": "amorphous SiO₂ with 4.1 OH per nm²", "note": "This is one patch of 1.5 nm² of one glass, whose sites differ from each other and from other patches'. It has strained small rings, and hollows about 5 Å deep.", "slab's_band_edges_from_the_vacuum_eV": {"r²SCAN+rVV10": {"highest_filled": -8.15, "lowest_empty": -1.93}, "HSE06-D3(BJ)": {"highest_filled": -9.09, "lowest_empty": -1.75}}}}, "precursor_on_the_clean_surfaces": {"W(110)": {"cell": "1.13 nm², 64 atoms before the gas, 3×3 k-points and 540 eV", "doubts": ["Some of these results are doubtful; see the notes after them."], "whole_molecule": "No adsorbed state in which it stays whole is given.", "fastest_reaction_by_r²SCAN+rVV10_at_250_C": {"equation": "Hf(NO₃)₄ → HfN₃O₁₀* + O* + NO*, in which further bonds part too", "doubts": ["Some of these results are doubtful; see the notes after them."], "sort": "scission of its N–O bond", "bader_charge_of_the_gas's_atoms_at_its_end_e": -3.96, "reaction_energy_eV": {"r²SCAN+rVV10": -11.21, "rev-vdW-DF2": -10.42, "optB88-vdW": -10.83, "spread": "0.79 eV (7%)"}, "vibrations": "calculated", "notes_on_the_results": {"doubts": ["No barrier was found on the path to its product, so its rate is an upper limit.", "Bonds other than its own changed too, and the energies include that."]}}, "log10_rate_of_the_fastest_reaction_per_site_per_second": {"r²SCAN+rVV10": [4.1, 4.0, 4.0], "rev-vdW-DF2": [4.1, 4.0, 4.0], "optB88-vdW": [4.1, 4.0, 4.0], "spread": [0.0, 0.0, 0.0]}, "notes_on_the_results": {"doubts": ["No bound state of the whole molecule was found, as the poses that DFT relaxed reacted.", "The search for poses also met a reacted state (Hf(NO₃)₄ → HfN₃O₇* + NO* + O* + O* + O* + O*) at about -26.1 eV in r²SCAN+rVV10, below the bound molecule and every product on the surface that is given. No path to it is given, so the molecule may be held more firmly than these values and rates suggest."]}}, "SiO₂": {"cell": "1.45 nm², 101 atoms before the gas, 1×1 k-points and 540 eV", "whole_molecule": {"held_by": "1 bond between its Hf and the face's O and 2 hydrogen bonds between its O and the face's H", "shortest_distances_Å": {"its Hf to the face's O": 2.3, "its O to the face's H": 1.88}, "its_most_stretched_bond": "Hf–O, by 8%", "bader_charge_of_the_bound_molecule_e": -0.08, "binding_energy_eV": {"r²SCAN+rVV10": -1.58, "rev-vdW-DF2": -1.32, "optB88-vdW": -1.7, "HSE06-D3(BJ)": -1.44, "ωB97M-V": -1.6, "spread": "0.38 eV (24%)"}, "vibrations": "calculated", "desorption": {"log10_prefactor_per_second_at_250_C": 20.7, "log10_rate_constant_per_second": {"r²SCAN+rVV10": [3.1, 6.4, 8.7], "rev-vdW-DF2": [6.2, 9.0, 10.8], "optB88-vdW": [1.6, 5.3, 7.7], "HSE06-D3(BJ)": [4.7, 7.8, 9.8], "ωB97M-V": [2.8, 6.3, 8.6], "spread": [4.6, 3.7, 3.1]}}}, "fastest_reaction_by_r²SCAN+rVV10_at_250_C": {"equation": "O–H* + Hf(NO₃)₄ → O–Hf(NO₃)₃* + HNO₃", "sort": "exchange of its NO₃ with the face's O–H", "lengths_at_its_top_Å": {"O–H, parting": 0.97, "H–O, forming": 2.13, "Hf–O, forming": 2.3}, "barrier_eV": {"r²SCAN+rVV10": 1.09, "rev-vdW-DF2": 1.07, "optB88-vdW": 1.18, "HSE06-D3(BJ)": 1.09, "ωB97M-V": 1.05, "spread": "0.13 eV (12%)"}, "top_eV": {"r²SCAN+rVV10": -0.49, "rev-vdW-DF2": -0.25, "optB88-vdW": -0.52, "HSE06-D3(BJ)": -0.35, "ωB97M-V": -0.55, "spread": "0.30 eV (61%)"}, "reaction_energy_with_the_by_product_in_the_gas_eV": {"r²SCAN+rVV10": -0.33, "rev-vdW-DF2": -0.19, "optB88-vdW": -0.35, "HSE06-D3(BJ)": -0.32, "ωB97M-V": -0.33, "spread": "0.16 eV (48%)"}, "the_same_with_the_product_settled_to_a_lower_form_which_the_rates_do_not_use_eV": {"r²SCAN+rVV10": -0.5, "rev-vdW-DF2": -0.39, "optB88-vdW": -0.57, "HSE06-D3(BJ)": -0.51, "ωB97M-V": -0.5, "spread": "0.18 eV (36%)"}, "desorption_barrier_of_the_by_product_eV": {"r²SCAN+rVV10": 0.69, "rev-vdW-DF2": 0.54, "optB88-vdW": 0.64, "HSE06-D3(BJ)": 0.54, "ωB97M-V": 0.65, "spread": "0.15 eV (22%)"}, "vibrations": "calculated", "log10_prefactor_per_second_at_250_C": 14.6}, "log10_rate_of_the_fastest_reaction_per_site_per_second": {"r²SCAN+rVV10": [1.3, 1.4, 0.9], "rev-vdW-DF2": [-0.6, -0.9, -1.2], "optB88-vdW": [0.1, 1.6, 1.0], "HSE06-D3(BJ)": [0.6, 0.1, -0.3], "ωB97M-V": [1.8, 2.0, 1.3], "spread": [2.4, 2.9, 2.5]}}}, "inhibitor_on_the_clean_surfaces": {"W(110)": {"cell": "1.13 nm², 64 atoms before the gas, 3×3 k-points and 510 eV", "whole_molecule": {"held_by": "1 bond between its N and the face's W", "shortest_distances_Å": {"its N to the face's W": 2.41}, "its_most_stretched_bond": "Si–N, by 6%", "bader_charge_of_the_bound_molecule_e": -0.08, "binding_energy_eV": {"r²SCAN+rVV10": -1.38, "rev-vdW-DF2": -1.11, "optB88-vdW": -1.14, "spread": "0.27 eV (20%)"}, "vibrations": "calculated", "desorption": {"log10_prefactor_per_second_at_250_C": 19.1, "log10_rate_constant_per_second": {"r²SCAN+rVV10": [3.1, 6.2, 8.3], "rev-vdW-DF2": [6.4, 8.8, 10.5], "optB88-vdW": [6.1, 8.6, 10.2], "spread": [3.3, 2.6, 2.2]}}}, "fastest_reaction_by_r²SCAN+rVV10_at_250_C": {"equation": "SiMe₃(NMe₂) → C₅H₁₄NSi* + H*, by C–H scission", "doubts": ["Some of these results are doubtful; see the notes after them."], "sort": "scission of one of its C–H bonds", "lengths_at_its_top_Å": {"C–H, parting": 1.39}, "bader_charge_of_the_gas's_atoms_at_its_end_e": -1.13, "barrier_eV": {"r²SCAN+rVV10": 0.32, "rev-vdW-DF2": 0.34, "optB88-vdW": 0.43, "spread": "0.11 eV (34%)"}, "top_eV": {"r²SCAN+rVV10": -1.06, "rev-vdW-DF2": -0.76, "optB88-vdW": -0.7, "spread": "0.36 eV (34%)"}, "reaction_energy_eV": {"r²SCAN+rVV10": -2.61, "rev-vdW-DF2": -2.16, "optB88-vdW": -2.03, "spread": "0.58 eV (22%)"}, "vibrations": "calculated", "log10_prefactor_per_second_at_250_C": 12.1, "notes_on_the_results": {"doubts": ["Its reaction energy is that of a lower form of the product, to which no way was calculated."]}}, "log10_rate_of_the_fastest_reaction_per_site_per_second": {"r²SCAN+rVV10": [5.4, 5.3, 5.3], "rev-vdW-DF2": [5.4, 5.3, 4.8], "optB88-vdW": [5.4, 5.2, 4.4], "spread": [0.0, 0.1, 0.9]}, "other_reactions": [{"equation": "SiMe₃(NMe₂) → SiMe₃* + NMe₂*", "doubts": ["Some of these results are doubtful; see the notes after them."], "r²SCAN+rVV10": {"reaction_energy_eV": -2.57}, "notes_on_the_results": {"doubts": ["No path was found.", "On its path the molecule comes near its periodic image, so the values include that contact."]}}]}, "SiO₂": {"cell": "1.45 nm², 101 atoms before the gas, 1×1 k-points and 540 eV", "whole_molecule": {"held_by": "1 hydrogen bond between its N and the face's H", "shortest_distances_Å": {"its N to the face's H": 1.61}, "its_most_stretched_bond": "Si–N, by 3%", "bader_charge_of_the_bound_molecule_e": 0.12, "binding_energy_eV": {"r²SCAN+rVV10": -1.08, "rev-vdW-DF2": -1.06, "optB88-vdW": -1.3, "HSE06-D3(BJ)": -1.18, "ωB97M-V": -1.06, "spread": "0.24 eV (22%)"}, "vibrations": "calculated", "desorption": {"log10_prefactor_per_second_at_250_C": 18.4, "log10_rate_constant_per_second": {"r²SCAN+rVV10": [6.5, 8.8, 10.3], "rev-vdW-DF2": [6.8, 9.0, 10.5], "optB88-vdW": [4.0, 6.7, 8.6], "HSE06-D3(BJ)": [5.4, 7.9, 9.6], "ωB97M-V": [6.9, 9.1, 10.6], "spread": [2.9, 2.4, 2.0]}}}, "fastest_reaction_by_r²SCAN+rVV10_at_250_C": {"equation": "O–H* + SiMe₃(NMe₂) → O–SiMe₃* + HNMe₂", "doubts": ["Some of these results are doubtful; see the notes after them."], "sort": "exchange of its NMe₂ with the face's O–H", "lengths_at_its_top_Å": {"O–H, parting": 2.16, "H–N, forming": 1.02, "Si–O, forming": 1.93}, "barrier_eV": {"r²SCAN+rVV10": 0.45, "rev-vdW-DF2": 0.48, "optB88-vdW": 0.43, "HSE06-D3(BJ)": 0.54, "ωB97M-V": 0.38, "spread": "0.16 eV (36%)"}, "top_eV": {"r²SCAN+rVV10": -0.64, "rev-vdW-DF2": -0.59, "optB88-vdW": -0.87, "HSE06-D3(BJ)": -0.64, "ωB97M-V": -0.68, "spread": "0.28 eV (44%)"}, "reaction_energy_with_the_by_product_in_the_gas_eV": {"r²SCAN+rVV10": -0.99, "rev-vdW-DF2": -0.92, "optB88-vdW": -1.02, "HSE06-D3(BJ)": -1.01, "ωB97M-V": -1.0, "spread": "0.10 eV (10%)"}, "desorption_barrier_of_the_by_product_eV": {"r²SCAN+rVV10": 0.51, "rev-vdW-DF2": 0.47, "optB88-vdW": 0.66, "HSE06-D3(BJ)": 0.54, "ωB97M-V": 0.54, "spread": "0.19 eV (37%)"}, "vibrations": "calculated", "log10_prefactor_per_second_at_250_C": 12.1, "notes_on_the_results": {"doubts": ["An approximate top stands in for its transition state, so its rate is rough.", "Its top is a saddle that a separate search of ours found, and wasn't converged again here."]}}, "log10_rate_of_the_fastest_reaction_per_site_per_second": {"r²SCAN+rVV10": [4.4, 3.3, 2.6], "rev-vdW-DF2": [3.8, 2.8, 2.2], "optB88-vdW": [5.2, 5.1, 4.4], "HSE06-D3(BJ)": [4.1, 3.3, 2.6], "ωB97M-V": [4.8, 3.7, 2.9], "spread": [1.4, 2.3, 2.2]}}}, "inhibitor_layers": {"W(110)": {"form": "a layer of SiC₅H₁₄N from SiMe₃(NMe₂), held by C–W and N–W bonds (SiMe₃(NMe₂) → SiC₅H₁₄N* + ½ H₂)", "molecules_in_the_cell": 3, "molecules_per_nm2": 2.0, "height_Å": 5.4, "bonds_to_the_face": {"Si–W": {"for_each_molecule": 0.3, "mean_Å": 3.18}, "C–W": {"for_each_molecule": 2.3, "mean_Å": 2.36}, "N–W": {"for_each_molecule": 1.0, "mean_Å": 2.4}}, "share_of_the_face_hidden_from_above": 0.84, "widest_opening_from_above_Å": 1.4, "widest_opening_with_one_missing_Å": 7.0, "energy_of_adding_the_first_eV": {"r²SCAN+rVV10": -1.63, "rev-vdW-DF2": -1.39, "optB88-vdW": -1.34, "spread": "0.29 eV (18%)"}, "loss_by_heat": {"equation": "C₅H₁₄NSi* → CH₂* + C₄H₁₂NSi*", "doubts": ["Only the scission of one of each molecule's Si–C bonds was searched. Its other bonds may part far sooner.", "Some of these results are doubtful; see the notes after them."], "top_eV": {"r²SCAN+rVV10": 0.15, "rev-vdW-DF2": 0.16, "optB88-vdW": 0.23, "spread": "0.08 eV (53%)"}, "reaction_energy_eV": {"r²SCAN+rVV10": -0.3, "rev-vdW-DF2": -0.24, "optB88-vdW": -0.12, "spread": "0.18 eV (60%)"}, "vibrations": "calculated and estimated", "log10_rate_of_crossing_its_top_per_molecule_per_second": {"r²SCAN+rVV10": [10.7, 11.0, 11.3], "rev-vdW-DF2": [10.5, 10.9, 11.1], "optB88-vdW": [9.7, 10.2, 10.6], "spread": [1.0, 0.8, 0.7]}, "notes_on_the_results": {"doubts": ["By r²SCAN+rVV10 at 250 °C its product mostly falls back, so its rate of crossing is an upper limit on its decomposing by this path.", "In C₅H₁₄NSi* → CH₂* + C₄H₁₂NSi* nothing was followed to the gas. Its products lie where the path ended, which may be far above their lowest places. So the molecule may decompose nearly as fast as it crosses that top."]}}, "loss_by_H₂O": {"equation": "C₅H₁₄NSi* + H₂O → SiMe₃(NMe₂) + OH*", "doubts": ["Some of these results are doubtful; see the notes after them."], "top_eV": {"r²SCAN+rVV10": 0.29, "rev-vdW-DF2": 0.3, "optB88-vdW": 0.22, "spread": "0.08 eV (28%)"}, "reaction_energy_with_the_by_product_in_the_gas_eV": {"r²SCAN+rVV10": 0.43, "rev-vdW-DF2": 0.32, "optB88-vdW": 0.3, "spread": "0.13 eV (30%)"}, "the_same_with_the_product_settled_to_a_lower_form_which_the_rates_do_not_use_eV": {"r²SCAN+rVV10": 0.1, "rev-vdW-DF2": 0.02, "optB88-vdW": 0.02, "spread": "0.08 eV (80%)"}, "vibrations": "calculated", "log10_rate_per_molecule_per_second": {"r²SCAN+rVV10": [-1.4, -0.8, -0.4], "rev-vdW-DF2": [-1.6, -1.0, -0.5], "optB88-vdW": [-0.6, -0.1, 0.2], "spread": [1.0, 0.9, 0.7]}, "notes_on_the_results": {"doubts": ["The layer is crowded, in that its weakest molecule gains 0.3 eV less than a lone one in r²SCAN+rVV10. Any one molecule's loss can relieve that, so a fast loss may only thin the layer."]}}}, "SiO₂": {"form": "a layer of SiC₃H₉ from SiMe₃(NMe₂), held by Si–O bonds, in place of some of the face's H (SiMe₃(NMe₂) + H* → SiC₃H₉* + C₂H₇N)", "molecules_in_the_cell": 4, "molecules_per_nm2": 2.8, "height_Å": 3.1, "bonds_to_the_face": {"Si–O": {"for_each_molecule": 1.0, "mean_Å": 1.67}}, "share_of_the_face_hidden_from_above": 0.79, "widest_opening_from_above_Å": 3.2, "widest_opening_with_one_missing_Å": 5.1, "face's_protons_left_in_the_cell": {"O–H": 2}, "energy_of_adding_the_first_eV": {"r²SCAN+rVV10": -1.06, "rev-vdW-DF2": -0.97, "optB88-vdW": -1.11, "HSE06-D3(BJ)": -1.12, "ωB97M-V": -1.06, "spread": "0.15 eV (14%)"}, "loss_by_heat": {"equation": "C₃H₉OSi* + H* → C₃H₁₀OSi", "doubts": ["Some of these results are doubtful; see the notes after them."], "top_eV": {"r²SCAN+rVV10": 1.49, "rev-vdW-DF2": 1.39, "optB88-vdW": 1.46, "HSE06-D3(BJ)": 1.59, "ωB97M-V": 1.52, "spread": "0.20 eV (13%)"}, "reaction_energy_with_the_by_product_in_the_gas_eV": {"r²SCAN+rVV10": 2.16, "rev-vdW-DF2": 1.95, "optB88-vdW": 2.21, "HSE06-D3(BJ)": 2.31, "ωB97M-V": 2.17, "spread": "0.36 eV (17%)"}, "vibrations": "calculated and estimated", "log10_rate_per_molecule_per_second": {"r²SCAN+rVV10": [-5.6, -1.4, 1.1], "rev-vdW-DF2": [-3.7, -0.4, 1.9], "optB88-vdW": [-6.0, -1.5, 1.2], "HSE06-D3(BJ)": [-7.2, -2.5, 0.2], "ωB97M-V": [-5.7, -1.7, 0.8], "spread": [3.5, 2.1, 1.7]}, "notes_on_the_results": {"doubts": ["Its top has no imaginary vibration among the atoms that were moved, so it's very flat, or needs more of the face to move.", "A path with a saddle 0.28 eV lower was passed over, for its poorer product or its other stages.", "The step C₃H₉OSi* + H* → C₃H₁₀OSi uses up a cell's 2 remaining acidic H, so by itself it can take at most 2 of its 4 molecules, and only thins the layer.", "The layer is crowded, in that its weakest molecule gains 0.4 eV less than a lone one in r²SCAN+rVV10. Any one molecule's loss can relieve that, so a fast loss may only thin the layer."]}}, "loss_by_H₂O": {"equation": "C₃H₉Si* + H₂O → C₃H₁₀OSi + H*", "doubts": ["Some of these results are doubtful; see the notes after them."], "top_eV": {"rev-vdW-DF2": 1.15, "HSE06-D3(BJ)": 1.27, "ωB97M-V": 1.22}, "reaction_energy_with_the_by_product_in_the_gas_eV": {"rev-vdW-DF2": 0.29, "optB88-vdW": 0.51, "HSE06-D3(BJ)": 0.46, "ωB97M-V": 0.45}, "vibrations": "calculated", "log10_rate_per_molecule_per_second": {"rev-vdW-DF2": [-12.5, -9.8], "HSE06-D3(BJ)": [-14.0, -11.0, -9.0], "ωB97M-V": [-13.4, -10.5, -8.6]}, "notes_on_the_results": {"doubts": ["The layer is crowded, in that its weakest molecule gains 0.4 eV less than a lone one in r²SCAN+rVV10. Any one molecule's loss can relieve that, so a fast loss may only thin the layer."]}}}}, "precursor_on_a_full_layer": {"W(110)": {"note": "These take the layer as given, though r²SCAN+rVV10 doesn't show it to stay at 150 or 250 or 350 °C.", "cell": "1.48 nm², with 147 atoms in the slab and its layer, 2×2 k-points and a cutoff of 540 eV", "doubts": ["Some of these results are doubtful; see the notes after them."], "not_searched": ["No further reaction was searched, since in the learned potential the precursor reacts freely with the face itself."], "whole_molecule": {"held_by": "the charge that it has traded with the surface, with no bond or hydrogen bond, going by distances", "shortest_distances_Å": {"its O to an inhibitor's H": 2.25}, "height_of_its_Hf_above_the_undisturbed_layer's_highest_heavy_atom_Å": 2.1, "bader_charge_of_the_bound_molecule_e": -0.66, "binding_energy_eV": {"r²SCAN+rVV10": -1.11, "rev-vdW-DF2": -1.06, "optB88-vdW": -1.38, "spread": "0.32 eV (29%)"}, "vibrations": "estimated", "desorption": {"log10_prefactor_per_second_at_250_C": 17.7, "log10_rate_constant_per_second": {"r²SCAN+rVV10": [5.8, 8.1, 9.6], "rev-vdW-DF2": [6.4, 8.6, 10.0], "optB88-vdW": [2.5, 5.4, 7.4], "spread": [3.9, 3.2, 2.6]}}}, "fastest_reaction_by_r²SCAN+rVV10_at_250_C": {"equation": "Hf(NO₃)₄ → HfN₄O₁₂*, with its ring open, where the product has changes beyond this equation (1 more N–O bond parted)", "doubts": ["Some of these results are doubtful; see the notes after them."], "sort": "scission of its N–O bond", "reaction_energy_eV": {"r²SCAN+rVV10": -9.31, "rev-vdW-DF2": -8.42, "optB88-vdW": -8.93, "spread": "0.89 eV (10%)"}, "vibrations": "estimated", "notes_on_the_results": {"doubts": ["No barrier was found on the path to its product, so its rate is an upper limit.", "That nothing hinders its way from the gas is the learned potential's finding alone.", "The search moved inhibitors by up to 2.7 Å across the face, and the energies include that. No barrier to those moves was calculated, so the layer may block more than this shows.", "Other bonds changed too, or an inhibitor was pushed up, and the energies include that."]}}, "log10_rate_of_the_fastest_reaction_per_site_per_second": {"r²SCAN+rVV10": [4.1, 4.0, 4.0], "rev-vdW-DF2": [4.1, 4.0, 4.0], "optB88-vdW": [4.1, 4.0, 4.0], "spread": [0.0, 0.0, 0.0]}, "notes_on_the_results": {"doubts": ["The bound precursor is partly or wholly an ion, with no bond to the face or the layer. Such ions repel, so this binding holds only for about one to a cell, and doesn't show that they would fill the sites. No hybrid checked that transfer of charge, which semilocal functionals tend to overstate."]}}, "SiO₂": {"note": "These take the layer as given, though r²SCAN+rVV10 doesn't show it to stay at 350 °C.", "cell": "1.45 nm², with 149 atoms in the slab and its layer, 1×1 k-points and a cutoff of 540 eV", "whole_molecule": {"held_by": "no bond or hydrogen bond, going by distances", "shortest_distances_Å": {"its N to an inhibitor's H": 2.6}, "height_of_its_Hf_above_the_undisturbed_layer's_highest_heavy_atom_Å": 1.3, "bader_charge_of_the_bound_molecule_e": -0.05, "binding_energy_eV": {"r²SCAN+rVV10": -0.72, "rev-vdW-DF2": -0.57, "optB88-vdW": -0.93, "HSE06-D3(BJ)": -0.65, "ωB97M-V": -0.79, "spread": "0.36 eV (50%)"}, "vibrations": "estimated", "desorption": {"log10_prefactor_per_second_at_250_C": 17.7, "log10_rate_constant_per_second": {"r²SCAN+rVV10": [10.3, 11.8, 12.7], "rev-vdW-DF2": [12.2, "at once", "at once"], "optB88-vdW": [7.9, 9.8, 11.1], "HSE06-D3(BJ)": [11.2, 12.4, "at once"], "ωB97M-V": [9.6, 11.1, 12.2], "spread": [4.3, null, null]}}}, "fastest_reaction_by_r²SCAN+rVV10_at_250_C": {"equation": "O–[C₃H₉Si]* + Hf(NO₃)₄ → O–Hf(NO₃)₃* + [C₃H₉Si]NO₃, where the inhibitor's group is in square brackets", "sort": "an attack across the Si–O bond that anchors the inhibitor", "lengths_at_its_top_Å": {"Si–O, parting": 2.4, "Si–O, forming": 2.0, "Hf–O, forming": 2.09}, "barrier_eV": {"r²SCAN+rVV10": 1.87, "rev-vdW-DF2": 2.09, "optB88-vdW": 1.95, "HSE06-D3(BJ)": 2.33, "ωB97M-V": 1.76, "spread": "0.57 eV (30%)"}, "top_eV": {"r²SCAN+rVV10": 1.14, "rev-vdW-DF2": 1.52, "optB88-vdW": 1.02, "HSE06-D3(BJ)": 1.67, "ωB97M-V": 0.97, "spread": "0.70 eV (61%)"}, "reaction_energy_with_the_by_product_in_the_gas_eV": {"r²SCAN+rVV10": 0.07, "rev-vdW-DF2": 0.18, "optB88-vdW": 0.1, "HSE06-D3(BJ)": 0.21, "ωB97M-V": 0.08, "spread": "0.14 eV"}, "desorption_barrier_of_the_by_product_eV": "The products lie under 0.1 eV higher apart than where the path ended, which may be a strained state.", "vibrations": "estimated", "log10_prefactor_per_second_at_250_C": 9.6}, "log10_rate_of_the_fastest_reaction_per_site_per_second": {"r²SCAN+rVV10": [-18.9, -16.1, -14.2], "rev-vdW-DF2": [-23.4, -19.8, -17.3], "optB88-vdW": [-17.5, -15.0, -13.2], "HSE06-D3(BJ)": [-24.5, -20.5, -17.8], "ωB97M-V": [-16.8, -14.4, -12.8], "spread": [7.7, 6.1, 5.0]}, "other_reactions": [{"equation": "O–H* + Hf(NO₃)₄ → O–Hf(NO₃)₃* + HNO₃", "r²SCAN+rVV10": {"top_eV": 1.4, "reaction_energy_with_the_by_product_in_the_gas_eV": 1.36}}]}}, "precursor_on_a_layer_with_one_molecule_missing": {"W(110)": {"note": "These take the layer as given, though r²SCAN+rVV10 doesn't show it to stay at 150 or 250 or 350 °C.", "cell": "1.48 nm², with 126 atoms in the slab and its layer, 2×2 k-points and a cutoff of 540 eV", "not_searched": ["No further reaction was searched, since in the learned potential the precursor reacts freely with the face itself."], "whole_molecule": "No adsorbed state in which it stays whole is given.", "fastest_reaction_by_r²SCAN+rVV10_at_250_C": {"equation": "Hf(NO₃)₄ → HfN₄O₁₂*, with its ring open, where the product has changes beyond this equation (1 O parted from the Hf and 4 more N–O bonds parted)", "doubts": ["Some of these results are doubtful; see the notes after them."], "sort": "scission of its N–O bond", "reaction_energy_eV": {"r²SCAN+rVV10": -20.65, "rev-vdW-DF2": -19.23, "optB88-vdW": -19.73, "spread": "1.42 eV (7%)"}, "vibrations": "estimated", "notes_on_the_results": {"doubts": ["No barrier was found on the path to its product, so its rate is an upper limit.", "That nothing hinders its way from the gas is the learned potential's finding alone.", "Other bonds changed too, or an inhibitor was pushed up, and the energies include that."]}}, "log10_rate_of_the_fastest_reaction_per_site_per_second": {"r²SCAN+rVV10": [4.1, 4.0, 4.0], "rev-vdW-DF2": [4.1, 4.0, 4.0], "optB88-vdW": [4.1, 4.0, 4.0], "spread": [0.0, 0.0, 0.0]}, "other_reactions": [{"equation": "Hf(NO₃)₄ → its products* (O–N parted and N–O parted)", "doubts": ["Some of these results are doubtful; see the notes after them."], "r²SCAN+rVV10": {"reaction_energy_eV": -10.95}, "notes_on_the_results": {"doubts": ["No barrier was found.", "That nothing hinders its way from the gas is the learned potential's finding alone."]}}], "notes_on_the_results": {"doubts": ["No sound bound state of the whole precursor was found, but a pose reacted as DFT relaxed it."]}}, "SiO₂": {"note": "These take the layer as given, though r²SCAN+rVV10 doesn't show it to stay at 350 °C.", "cell": "1.45 nm², with 137 atoms in the slab and its layer, 1×1 k-points and a cutoff of 540 eV", "whole_molecule": {"held_by": "bonding of its Hf to the face's O and hydrogen bonding of its O to the face's H", "shortest_distances_Å": {"its O to the face's H": 2.12, "its Hf to the face's O": 2.32}, "height_of_its_Hf_above_the_undisturbed_layer's_highest_heavy_atom_Å": 0.3, "bader_charge_of_the_bound_molecule_e": -0.12, "binding_energy_eV": {"r²SCAN+rVV10": -1.04, "rev-vdW-DF2": -0.77, "optB88-vdW": -1.15, "HSE06-D3(BJ)": -0.82, "ωB97M-V": -1.07, "spread": "0.38 eV (37%)"}, "vibrations": "estimated", "desorption": {"log10_prefactor_per_second_at_250_C": 19.5, "log10_rate_constant_per_second": {"r²SCAN+rVV10": [8.5, 10.6, 12.0], "rev-vdW-DF2": [11.7, "at once", "at once"], "optB88-vdW": [7.2, 9.6, 11.1], "HSE06-D3(BJ)": [11.0, 12.7, "at once"], "ωB97M-V": [8.1, 10.3, 11.8], "spread": [4.5, null, null]}}}, "fastest_reaction_by_r²SCAN+rVV10_at_250_C": {"equation": "O–H* + Hf(NO₃)₄ → O–Hf(NO₃)₃* + HNO₃", "sort": "exchange of its NO₃ with the face's O–H", "lengths_at_its_top_Å": {"O–H, parting": 1.18, "H–O, forming": 1.24, "Hf–O, forming": 2.18}, "barrier_eV": {"r²SCAN+rVV10": 0.34, "rev-vdW-DF2": 0.36, "optB88-vdW": 0.32, "HSE06-D3(BJ)": 0.36, "ωB97M-V": 0.39, "spread": "0.07 eV (21%)"}, "top_eV": {"r²SCAN+rVV10": -0.7, "rev-vdW-DF2": -0.41, "optB88-vdW": -0.83, "HSE06-D3(BJ)": -0.46, "ωB97M-V": -0.69, "spread": "0.42 eV (60%)"}, "reaction_energy_with_the_by_product_in_the_gas_eV": {"r²SCAN+rVV10": 0.15, "rev-vdW-DF2": 0.27, "optB88-vdW": -0.03, "HSE06-D3(BJ)": 0.17, "ωB97M-V": 0.09, "spread": "0.30 eV (200%)"}, "desorption_barrier_of_the_by_product_eV": {"r²SCAN+rVV10": 0.88, "rev-vdW-DF2": 0.72, "optB88-vdW": 0.85, "HSE06-D3(BJ)": 0.68, "ωB97M-V": 0.84, "spread": "0.20 eV (23%)"}, "vibrations": "calculated and estimated", "log10_prefactor_per_second_at_250_C": 12.4}, "log10_rate_of_the_fastest_reaction_per_site_per_second": {"r²SCAN+rVV10": [0.3, 0.7, 0.9], "rev-vdW-DF2": [-1.1, -0.5, -0.3], "optB88-vdW": [2.4, 2.3, 2.3], "HSE06-D3(BJ)": [0.1, 0.4, 0.3], "ωB97M-V": [1.0, 1.2, 1.3], "spread": [3.5, 2.8, 2.6]}, "other_reactions": [{"equation": "O–[C₃H₉Si]* + Hf(NO₃)₄ → O–Hf(NO₃)₃* + [C₃H₉Si]NO₃, where the inhibitor's group is in square brackets", "r²SCAN+rVV10": {"top_eV": 0.99, "reaction_energy_with_the_by_product_in_the_gas_eV": -0.17}}]}}, "comparison": {"about": "These are calculated steps on ideal slabs, and no forecast of whether or where a film grows, even where the methods agree. A rule that we built on such steps called 22 of 50 published cases of selective deposition rightly (44%), where always saying “no selectivity” gets 25. What follows comes from the same states as the rates above. The precursor's uptake is how often an empty site gains it for at least a second. Where the bound molecule stays that long, every collision is assumed to count, less any that a calculated saddle before that state turns back. Otherwise it's the collisions times the chance of its likeliest reaction that leaves its central atom there. It has a range where a product can fall back or carry that atom off, or where the whole molecule, if it ignored its neighbours, would fill most sites but leaves within a second, as the further step that uses that state up takes a second or no time. Where r²SCAN+rVV10 has a by-product leave within that second, its calculated exit is the further step, and gives no range. By our own criterion the inhibitor stays where a lone molecule takes the layer's form within 100 s at 100 Pa, and then can't return to the gas within a second. A form that loses an H to a metal, or an acidic one to a bare metallic nitride's N or a metal's adsorbed O (whose hop to the metal is assumed), stays instead unless it's over 0.2 eV uphill in free energy, with that H adsorbed or gone as H₂ at 0.1 Pa, and always where we lack the H's energy. The layer is then taken to be complete, unless heat removes one of its molecules, or takes one over the top of a scission on a metal (other than a β hydrogen's), within a second, which may only thin it, and the precursor then has no rate. Nor has it where a form that wouldn't last crosses such a top, or loses one of two fragments other than H, sooner than it returns to the gas. Otherwise, where no form stays the surface is taken to be clean, though a few molecules may still break there, and where only another form does, whose layer wasn't calculated, the precursor has no rate. A layer is full by our own cut-off on what a further molecule gains, and a missing molecule's site is as it was before the inhibitor came. Further bonds, cross-links and reactions of a molecule's leftover ligands are left out, and only a few sorts of loss were searched. A form that has given off a by-product is assumed not to return, though on a hydroxylated oxide it might, by taking a neighbouring OH's proton.", "the_inhibitor's_fate": {"W(110)": {"note": "These leave out a possible way of decomposing, which wasn't searched.", "r²SCAN+rVV10": ["thins or decomposes", "thins or decomposes", "thins or decomposes"], "rev-vdW-DF2": ["thins or decomposes", "thins or decomposes", "thins or decomposes"], "optB88-vdW": ["thins or decomposes", "thins or decomposes", "thins or decomposes"]}, "SiO₂": {"r²SCAN+rVV10": ["stays", "stays", "is thinned by heat"], "rev-vdW-DF2": ["stays", "stays", "is thinned by heat"], "optB88-vdW": ["stays", "stays", "is thinned by heat"], "HSE06-D3(BJ)": ["stays", "stays", "is thinned by heat"], "ωB97M-V": ["stays", "stays", "is thinned by heat"]}}, "log10_of_the_precursor's_uptake_on_W(110)_over_that_on_SiO₂": {"without the inhibitor": {"r²SCAN+rVV10": ["0.0 to 1.8", 2.6, 3.2], "rev-vdW-DF2": [4.7, 5.0, 5.2], "optB88-vdW": ["0.0 to 1.5", 2.4, 3.0], "spread": [4.7, 2.6, 2.2]}}, "at_250_C": {"the inhibitor": "By r²SCAN+rVV10, on W(110) the inhibitor thins or decomposes, and on SiO₂ it stays. On W(110) heat breaks up a better-held molecule of the layer in very roughly 10^-11 s (C₅H₁₄NSi* → CH₂* + C₄H₁₂NSi*, -0.3 eV), though its fragments may rejoin. What that leaves can differ from the calculated gap. On W(110) H₂O removes a better-held molecule of the layer in about 10^1 s (C₅H₁₄NSi* + H₂O → SiMe₃(NMe₂) + OH*, +0.4 eV), which may only thin it, as it's crowded. What that leaves can differ from the calculated gap. On SiO₂ the inhibitor's own barrier is rough, as its top is no saddle. On SiO₂ heat removes a better-held molecule of the layer in very roughly 10^1 s (C₃H₉OSi* + H* → C₃H₁₀OSi, +2.2 eV), but that uses up the acidic H, and so only thins it. What that leaves can differ from the calculated gap. On SiO₂ one more molecule would still lower the free energy, by about 0.5 eV. On SiO₂ our full layer is denser than most measured trimethylsilyl layers on silica, so a real one may block far less.", "without the inhibitor": "By r²SCAN+rVV10, on W(110) the precursor is taken up by reacting (Hf(NO₃)₄ → HfN₃O₁₀* + O* + NO*, in which further bonds part too), at about 10^4 s⁻¹. On W(110) DFT didn't search for a barrier on the way to that path's start, so the rate may be too high. On SiO₂ the precursor is taken up by reacting (O–H* + Hf(NO₃)₄ → O–Hf(NO₃)₃* + HNO₃), at about 10^1 s⁻¹. Its calculated uptake is at least tenfold faster on W(110) by all 3 methods. It's over 1 s⁻¹ on both by r²SCAN+rVV10 and optB88-vdW."}}, "run_times": {"about": "Measured hours of all the calculations that this pair draws on, most of which other records share. A card is a GPU.", "programs": ["dft", "dft", "PET-MAD-S 1.6.0", "dft-python", "simple-dftd3 1.7"], "r²SCAN+rVV10": {"core_hours": 1596.65, "card_hours": 0.17}, "rev-vdW-DF2": {"core_hours": 104.98}, "optB88-vdW": {"core_hours": 98.08}, "HSE06-D3(BJ)": {"core_hours": 40.6, "card_hours": 0.16}, "ωB97M-V": {"core_hours": 163.07, "card_hours": 0.32}, "searches, and other runs": {"core_hours": 485.85, "card_hours": 0.2}}}